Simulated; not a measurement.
{"title": "SiH₃CH₃(g) → SiH₂CH₃* + H*, at the two atoms of one dimer (bare Ge and bare Ge) on otherwise H-covered Si(001)-2×1", "sort": "dissociative adsorption", "process": "epitaxy on Si from the vapour, or its doping, pretreatment or contamination", "equation": "SiH₃CH₃(g) → SiH₂CH₃* + H*", "surface": "H-covered Si(001)-2×1: rows of dimers, eight to a cell. Each dangling bond bears H, except at the reacting site. The site is the two atoms of one dimer (Ge and Ge), which are bare. What it costs to uncover a site isn't counted. In the equation, * marks a group on the surface.", "molecules": ["methylsilane"], "series": [{"series": "dissociative adsorption, as the site's atoms change (reaction: SiH₃CH₃(g) → SiH₂CH₃* + H*; crystal: Si; face: (001)-2×1; cover of the other sites: H; site: the two atoms of one dimer)", "what_changes": "the site's atoms", "here": "at the two atoms of one dimer (bare Ge and bare Ge)"}, {"series": "dissociative adsorption, as the reaction changes (crystal: Si; face: (001)-2×1; cover of the other sites: H; at the two atoms of one dimer (bare Ge and bare Ge))", "what_changes": "the reaction", "here": "SiH₃CH₃(g) → SiH₂CH₃* + H*"}, {"series": "dissociative adsorption, as the cover of the other sites changes (reaction: SiH₃CH₃(g) → SiH₂CH₃* + H*; crystal: Si; face: (001)-2×1; at the two atoms of one dimer (bare Ge and bare Ge))", "what_changes": "the cover of the other sites", "here": "H"}, {"series": "dissociative adsorption, as the face changes (reaction: SiH₃CH₃(g) → SiH₂CH₃* + H*; crystal: Si; cover of the other sites: H; site's atoms: Ge and Ge)", "what_changes": "the face", "here": "(001)-2×1, at the two atoms of one dimer (bare Ge and bare Ge)"}], "method": {"slab": "The slab has 7 atomic layers, and was built at the bulk's r²SCAN+rVV10 lattice constants. Its lowest two layers are held, as is the underside's ending of H. The top's reconstruction and cover were chosen, and weren't tested against others. For this record DFT relaxed all but the 64 held atoms of the slab's 158 (Ge₂Si₁₁₀H₄₆), in a periodic cell of 15.37 by 15.37 Å at 90° (2.36 nm²) that is 27.5 Å high.", "dft": "Plane-wave PAW DFT in our DFT code, with a cutoff of 510 eV (around which the plane waves fade out), the single k-point (0.25, 0.25), Gaussian smearing of 0.02 eV and a dipole correction. Each gas is one molecule in a box, at the same cutoff. Structures were converged on r²SCAN+rVV10's own forces, to 0.03 eV/Å unless a doubt says otherwise, by our optimiser, in which a learned potential only chooses the next point. Each energy is then a single point with a search for lower electronic states, magnetic ones included. The values in HSE06-D3(BJ), rev-vdW-DF2, RPBE and ωB97M-V are such single points on r²SCAN+rVV10's structures, and not those methods' own minima or saddles. RPBE has no dispersion term, so can put a state that dispersion binds, as it does a large adsorbed molecule, far too high.", "search": "Paths were searched with the potential PET-MAD (PET-MAD-S 1.6, learned from r²SCAN without spin), with D3(BJ) added. From 2 choices of reacting atoms it relaxed 108 poses with the bonds half made, tried to climb from 17 of them to saddles, and drove the bonds from 10 other starts, and found 8 paths, repeats included. 3 of the lowest paths were then tried in DFT. The record gives one that runs downhill from the gas if there is one, and otherwise the lowest, preferring those without side reactions. Each saddle has a negative curvature in DFT, and was followed down on both sides. A lower path, or another reaction altogether, may exist. Any barrier between the gas and the path's start wasn't searched for in DFT.", "clusters": "A value “on a cluster” is the slab's in ωB97M-V, plus the named method's less ωB97M-V's on CH18Ge2Si8, which is cut from each structure around the reacting atoms, with H on its 12 cut bonds. A gas is its own cluster. Those runs are our DFT code's, all-electron and scalar-relativistic, with the functionals in x2c-TZVPPall with added diffuse functions, and with no counterpoise correction. CCSD(T) is on restricted Hartree–Fock orbitals, with a frozen core and frozen natural orbitals, in x2c-TZVPPall, and MP2 adds the step to x2c-QZVPPall with diffuse functions, without extrapolating. Whatever the cluster leaves out, such as most of a molecule's binding by dispersion, stays the hybrid's. As a test of the cut, the change from r²SCAN+rVV10 to ωB97M-V in the barrier differs by 0.01 eV between cluster and slab, or 3% of that value.", "zero_point_terms": "They are harmonic, from the vibrations of 14 atoms at and around the reacting bonds, with all the others held. Each is for r²SCAN+rVV10's own states, and needn't suit a method whose value is between others.", "warnings": "The optimiser's points go through the program's interface for dynamics, which can warn of a trajectory's energy whenever the search jumps to an unrelated structure. A real change of electronic state at a given structure shows against its single point, and is then listed as a doubt."}, "known_errors": ["This sort of step missed our check against measurements. Against 3 measured activation energies of hydrides' and HCl's sticking on Si(001) and Ge(001), with zero-point terms added and the lowest of our mechanisms for each, r²SCAN+rVV10 was off by 0.33 eV on average (98% of their mean size), and too low in each. On the same structures the error was 0.26 eV (77%) in HSE06-D3(BJ), 0.21 eV (62%) in rev-vdW-DF2, 0.19 eV (57%) in RPBE. An apparent activation energy of sticking is only a rough measure of the saddle's energy from the gas.", "In 94 random steps of this kind, a second search with two to four times the tries found a path more than 0.1 eV lower, or one with no barrier, in 6, where barriers averaged 1.0 eV. Six slower ones hadn't ended, and neither search can find a mechanism that wasn't among its routes.", "On our structures, mostly of non-metals, VASP's single points repeated 133 of r²SCAN+rVV10's barriers to 0.008 eV on average (1% of their mean size), and 159 reaction energies to 0.012 eV (1%). A finer k-mesh moved such values by under 0.01 eV on average (under 1%), and by 0.17 eV at most.", "Energies are electronic ones, extrapolated to no smearing, with no zero-point, thermal or entropy terms and no spin–orbit coupling. They hold for this slab and coverage, and the slab's size wasn't varied for this case."], "reacting_bonds": {"site_and_mechanism": "SiH₂CH₃ goes to a surface Ge atom and H to the other", "bonds_to_form": ["Si159–Ge12", "H164–Ge11"], "bonds_to_break": ["Si159–H164"]}, "outcome": "One saddle was found on the path.", "values": [{"quantity": "barrier", "definition": "The energy of the saddle less that of the path's start.", "eV": {"r²SCAN+rVV10": 0.51, "CCSD(T) on a cluster": 0.62, "HSE06-D3(BJ)": 0.55, "rev-vdW-DF2": 0.63, "RPBE": 0.66, "ωB97M-V": 0.68}, "agreement": "The slab's 4 methods with dispersion span 0.17 eV, or 33% of r²SCAN+rVV10's value.", "zero_point_term_to_add_eV": {"r²SCAN+rVV10": -0.04}}, {"quantity": "saddle's energy from the gas", "definition": "The energy of the saddle less that of the reactants apart. It's negative where the saddle lies below the gas's level.", "eV": {"r²SCAN+rVV10": 0.05, "CCSD(T) on a cluster": 0.17, "HSE06-D3(BJ)": 0.0, "rev-vdW-DF2": 0.21, "RPBE": 0.7, "ωB97M-V": 0.15}, "agreement": "The slab's 4 methods with dispersion span 0.21 eV. RPBE, without dispersion, has the same sign as r²SCAN+rVV10.", "zero_point_term_to_add_eV": {"r²SCAN+rVV10": -0.01}}, {"quantity": "reverse barrier", "definition": "The energy of the saddle less that of the path's end.", "eV": {"r²SCAN+rVV10": 1.93, "CCSD(T) on a cluster": 2.14, "HSE06-D3(BJ)": 1.99, "rev-vdW-DF2": 1.78, "RPBE": 1.74, "ωB97M-V": 2.15}, "agreement": "The slab's 4 methods with dispersion span 0.37 eV, or 19% of r²SCAN+rVV10's value.", "zero_point_term_to_add_eV": {"r²SCAN+rVV10": -0.04}}, {"quantity": "largest rise", "definition": "Each method's own largest rise from one state to a later one, between the reactants and the products, among the states that it calculated. In r²SCAN+rVV10 it's from the path's start to the saddle.", "eV": {"r²SCAN+rVV10": 0.51, "CCSD(T) on a cluster": 0.62, "HSE06-D3(BJ)": 0.55, "rev-vdW-DF2": 0.63, "RPBE": 0.7, "ωB97M-V": 0.68}, "agreement": "The slab's 4 methods with dispersion span 0.17 eV, or 33% of r²SCAN+rVV10's value.", "zero_point_term_to_add_eV": {"r²SCAN+rVV10": -0.04}}, {"quantity": "adsorption energy", "definition": "The energy of the path's start less that of the reactants apart. It's negative where the gas binds, before it reacts. Only places near the reacting sites were searched.", "eV": {"r²SCAN+rVV10": -0.46, "CCSD(T) on a cluster": -0.45, "HSE06-D3(BJ)": -0.56, "rev-vdW-DF2": -0.41, "RPBE": 0.04, "ωB97M-V": -0.53}, "agreement": "The slab's 4 methods with dispersion agree on the sign, and span 0.15 eV, or 33% of r²SCAN+rVV10's value. RPBE, without dispersion, has the opposite sign to r²SCAN+rVV10.", "zero_point_term_to_add_eV": {"r²SCAN+rVV10": 0.02}}, {"quantity": "reaction energy", "definition": "The energy of the path's end less that of the reactants apart. It's negative where the step releases energy. The product is the minimum in which this path ends, and may not be the lowest.", "eV": {"r²SCAN+rVV10": -1.88, "CCSD(T) on a cluster": -1.97, "HSE06-D3(BJ)": -1.99, "rev-vdW-DF2": -1.56, "RPBE": -1.03, "ωB97M-V": -2.0}, "agreement": "The slab's 4 methods with dispersion agree on the sign, and span 0.44 eV, or 23% of r²SCAN+rVV10's value. RPBE, without dispersion, has the same sign as r²SCAN+rVV10.", "zero_point_term_to_add_eV": {"r²SCAN+rVV10": 0.03}}], "rate_constants": {"about": "log₁₀ of rates in s⁻¹ over one saddle at one site, by harmonic transition-state theory. Each takes its method's energies, and r²SCAN+rVV10's quantum vibrations of the atoms that the zero-point terms cover, with those under 50 cm⁻¹ raised to that. The spread is that of the methods with dispersion. It isn't the whole error, since tunnelling, other paths, anharmonic motion and the other atoms' entropy are left out. None is given where a barrier is too low for the theory, or from a molecule that the method binds by under 3kT. They haven't been checked against measurements, and aren't rates of growth or etching.", "tables": [{"of": "From the gas over the saddle. It's for a free site and an ideal gas at 1 Torr, and holds while adsorbed molecules mostly desorb again. None is given where they would mostly fill the site.", "rates": [{"celsius": 400, "log10_per_second": {"r²SCAN+rVV10": 1.2, "CCSD(T) on a cluster": 0.2, "HSE06-D3(BJ)": 1.6, "rev-vdW-DF2": -0.1, "RPBE": -3.7, "ωB97M-V": 0.4}, "spread_in_decades": 1.7}, {"celsius": 600, "log10_per_second": {"r²SCAN+rVV10": 1.4, "CCSD(T) on a cluster": 0.7, "HSE06-D3(BJ)": 1.7, "rev-vdW-DF2": 0.4, "RPBE": -2.4, "ωB97M-V": 0.8}, "spread_in_decades": 1.3}, {"celsius": 800, "log10_per_second": {"r²SCAN+rVV10": 1.6, "CCSD(T) on a cluster": 1.0, "HSE06-D3(BJ)": 1.8, "rev-vdW-DF2": 0.8, "RPBE": -1.5, "ωB97M-V": 1.1}, "spread_in_decades": 1.0}, {"celsius": 1000, "log10_per_second": {"r²SCAN+rVV10": 1.7, "CCSD(T) on a cluster": 1.3, "HSE06-D3(BJ)": 1.9, "rev-vdW-DF2": 1.1, "RPBE": -0.9, "ωB97M-V": 1.3}, "spread_in_decades": 0.8}]}, {"of": "From the path's start over the saddle. The molecule can desorb instead, so this doesn't rank gases by how readily they react.", "rates": [{"celsius": 400, "log10_per_second": {"r²SCAN+rVV10": 8.5, "CCSD(T) on a cluster": 7.6, "HSE06-D3(BJ)": 8.1, "rev-vdW-DF2": 7.6, "RPBE": null, "ωB97M-V": 7.2}, "spread_in_decades": 1.3}, {"celsius": 600, "log10_per_second": {"r²SCAN+rVV10": 9.3, "CCSD(T) on a cluster": 8.6, "HSE06-D3(BJ)": 9.0, "rev-vdW-DF2": 8.6, "RPBE": null, "ωB97M-V": 8.3}, "spread_in_decades": 1.0}, {"celsius": 800, "log10_per_second": {"r²SCAN+rVV10": 9.8, "CCSD(T) on a cluster": 9.3, "HSE06-D3(BJ)": 9.6, "rev-vdW-DF2": 9.2, "RPBE": null, "ωB97M-V": 9.0}, "spread_in_decades": 0.8}, {"celsius": 1000, "log10_per_second": {"r²SCAN+rVV10": 10.2, "CCSD(T) on a cluster": 9.7, "HSE06-D3(BJ)": 10.0, "rev-vdW-DF2": 9.7, "RPBE": null, "ωB97M-V": 9.5}, "spread_in_decades": 0.7}]}, {"of": "Backwards from the path's end over the saddle.", "rates": [{"celsius": 400, "log10_per_second": {"r²SCAN+rVV10": -1.3, "CCSD(T) on a cluster": -2.9, "HSE06-D3(BJ)": -1.8, "rev-vdW-DF2": -0.2, "RPBE": 0.1, "ωB97M-V": -3.0}, "spread_in_decades": 2.8}, {"celsius": 600, "log10_per_second": {"r²SCAN+rVV10": 1.9, "CCSD(T) on a cluster": 0.7, "HSE06-D3(BJ)": 1.6, "rev-vdW-DF2": 2.8, "RPBE": 3.0, "ωB97M-V": 0.7}, "spread_in_decades": 2.1}, {"celsius": 800, "log10_per_second": {"r²SCAN+rVV10": 4.0, "CCSD(T) on a cluster": 3.0, "HSE06-D3(BJ)": 3.7, "rev-vdW-DF2": 4.7, "RPBE": 4.9, "ωB97M-V": 2.9}, "spread_in_decades": 1.8}, {"celsius": 1000, "log10_per_second": {"r²SCAN+rVV10": 5.4, "CCSD(T) on a cluster": 4.5, "HSE06-D3(BJ)": 5.2, "rev-vdW-DF2": 6.0, "RPBE": 6.1, "ωB97M-V": 4.5}, "spread_in_decades": 1.5}]}]}, "states": {"about": "All of these are r²SCAN+rVV10's, unless a key names another method. An atom's number is its place in the cell, and a bonded neighbour is any atom within about 1.3 times the sum of the covalent radii, which at a saddle can be a mere contact. Energies count from the surface before the step, with any arriving gas far away. An imaginary wavenumber is from DFT's curvature along a direction that the optimiser's model gave, so its size is a lower limit. Stiff vibrations are the harmonic ones above 1300 cm⁻¹, of the atoms around the reacting bonds alone. Bader's charges are left out where their basins were doubtful, and on a slab with covalent bonds between like atoms, where their signs can mislead. Löwdin's are on another scale, and are too positive by the electrons that their orbitals miss, as their mean shows. A slab's gap and edges are those of the whole thin slab at its k-points, surface states and underside included, so they aren't the material's own. Those points omit Γ, so they can overstate even the slab's gap, and serve only to compare states. Where a molecule has no bound empty level, its LUMO is a state of its box. The dipole is the whole cell's, and is positive where its positive end is on top.", "in_order": [{"state": "the surface before the step", "is": "a minimum", "bonded_neighbours_Å": {"Ge11": "Si23 2.38, Si27 2.38, Ge12 2.48", "Ge12": "Si24 2.47, Si28 2.47, Ge11 2.48"}, "loewdin_charges_e": {"Ge11": 0.19, "Ge12": -0.16, "mean of all atoms": 0.04}, "gap_eV": {"r²SCAN+rVV10": 1.22, "HSE06-D3(BJ)": 1.64}, "band_edges_from_the_vacuum_eV": {"r²SCAN+rVV10": {"highest_filled": -5.28, "lowest_empty": -4.06}, "HSE06-D3(BJ)": {"highest_filled": -5.48, "lowest_empty": -3.83}}, "dipole_e_Å": 0.16}, {"state": "the arriving gas", "is": "a molecule of SiCH₆", "lengths_Å": {"Si159–H164": 1.48}, "stiff_vibrations_per_cm": [1457, 1458, 2216, 2217, 2221, 3039, 3117, 3118], "bonded_neighbours_Å": {"Si159": "H166 1.48, H165 1.48, H164 1.48, C160 1.87", "H164": "Si159 1.48"}, "loewdin_charges_e": {"Si159": 0.74, "H164": -0.1, "mean of all atoms": 0.04}, "homo_lumo_gap_eV": {"r²SCAN+rVV10": 8.06, "HSE06-D3(BJ)": 8.33}}, {"state": "the path's start", "is": "a minimum", "energy_eV": -0.46, "lengths_Å": {"Si159–Ge12": 3.92, "H164–Ge11": 1.93, "Si159–H164": 1.54}, "stiff_vibrations_per_cm": [1444, 1448, 1884, 2219, 2256, 3031, 3112, 3122], "bonded_neighbours_Å": {"Ge11": "H164 1.93, Si23 2.39, Si27 2.39, Ge12 2.53", "Ge12": "Si24 2.46, Si28 2.47, Ge11 2.53", "Si159": "H165 1.48, H166 1.48, H164 1.54, C160 1.85", "H164": "Si159 1.54, Ge11 1.93"}, "loewdin_charges_e": {"Ge11": 0.16, "Ge12": -0.21, "Si159": 0.82, "H164": -0.09, "mean of all atoms": 0.04}, "gap_eV": {"r²SCAN+rVV10": 1.64, "HSE06-D3(BJ)": 2.07}, "dipole_e_Å": 0.59}, {"state": "the saddle", "is": "a saddle", "energy_eV": 0.05, "lengths_Å": {"Si159–Ge12": 2.8, "H164–Ge11": 1.65, "Si159–H164": 1.8}, "angles_deg": {"H164–Si159–Ge12": 82, "Si159–H164–Ge11": 117}, "imaginary_wavenumber_per_cm": 210, "stiff_vibrations_per_cm": [1435, 1446, 1665, 2105, 2208, 3018, 3097, 3134], "bonded_neighbours_Å": {"Ge11": "H164 1.65, Si23 2.39, Si27 2.39, Si159 2.93, Ge12 2.51", "Ge12": "Si24 2.43, Si28 2.43, Si159 2.80, Ge11 2.51", "Si159": "H165 1.48, H166 1.50, H164 1.80, C160 1.86, Ge12 2.80, Ge11 2.93", "H164": "Ge11 1.65, Si159 1.80"}, "loewdin_charges_e": {"Ge11": 0.1, "Ge12": -0.23, "Si159": 0.8, "H164": -0.04, "mean of all atoms": 0.04}, "gap_eV": {"r²SCAN+rVV10": 1.8, "HSE06-D3(BJ)": 2.2}, "dipole_e_Å": 0.44}, {"state": "the path's end", "is": "a minimum", "energy_eV": -1.88, "lengths_Å": {"Si159–Ge12": 2.38, "H164–Ge11": 1.54, "Si159–H164": 4.25}, "stiff_vibrations_per_cm": [1445, 1446, 2058, 2180, 2197, 3025, 3100, 3119], "bonded_neighbours_Å": {"Ge11": "H164 1.54, Si27 2.39, Si23 2.40, Ge12 2.50", "Ge12": "Si159 2.38, Si24 2.39, Si28 2.40, Ge11 2.50", "Si159": "H166 1.49, H165 1.49, C160 1.87, Ge12 2.38", "H164": "Ge11 1.54"}, "loewdin_charges_e": {"Ge11": 0.06, "Ge12": -0.09, "Si159": 0.64, "H164": -0.02, "mean of all atoms": 0.04}, "gap_eV": {"r²SCAN+rVV10": 1.98, "HSE06-D3(BJ)": 2.44}, "dipole_e_Å": 0.32}]}, "structures": {"about": "Positions in Å of the reacting groups and the atoms that hold them, with the vacuum along +z. The slab is periodic in its plane, so two bonded atoms may be printed a cell apart. The minima and saddles are r²SCAN+rVV10's.", "the path's start": "Ge11 8.67 7.69 14.75; Ge12 11.11 7.69 15.41; Si23 7.79 5.71 13.74; Si24 11.42 5.83 13.81; Si27 7.78 9.67 13.74; Si28 11.42 9.54 13.81; Si159 8.04 7.49 17.83; C160 8.88 9.02 18.44; H161 9.20 8.88 19.47; H162 9.76 9.25 17.84; H163 8.20 9.88 18.41; H164 7.61 7.70 16.36; H165 8.88 6.28 17.84; H166 6.74 7.23 18.50", "the saddle": "Ge11 8.53 7.68 14.80; Ge12 11.00 7.69 15.24; Si23 7.78 5.68 13.73; Si24 11.43 5.79 13.80; Si27 7.79 9.69 13.74; Si28 11.43 9.59 13.79; Si159 9.46 7.53 17.57; C160 10.30 9.03 18.29; H161 10.08 9.09 19.36; H162 11.37 9.01 18.12; H163 9.90 9.93 17.82; H164 8.12 7.69 16.39; H165 10.05 6.18 17.71; H166 8.19 7.42 18.36", "the path's end": "Ge11 8.39 7.69 15.04; Ge12 10.89 7.68 15.07; Si23 7.80 5.74 13.77; Si24 11.42 5.75 13.74; Si27 7.80 9.63 13.77; Si28 11.43 9.62 13.77; Si159 12.01 7.49 17.16; C160 12.82 9.09 17.68; H161 13.46 8.93 18.55; H162 13.44 9.50 16.87; H163 12.07 9.84 17.94; H164 7.82 7.68 16.47; H165 13.04 6.43 16.97; H166 11.05 7.01 18.20"}, "run_times": ["relaxations with the learned potential PET-MAD and D3(BJ) (158 atoms): 49 s on 8 vCPUs (AMD EPYC).", "search for the step's paths with the learned potential PET-MAD and D3(BJ) (166 atoms): 2,301 s on 16 vCPUs (AMD EPYC).", "r²SCAN+rVV10 relaxation in our DFT code, with the learned potential PET-MAD choosing the steps, 4 runs (158 to 166 atoms): 65 to 235 s each on 16 vCPUs (AMD EPYC).", "r²SCAN+rVV10 single point in our DFT code, with a search for lower electronic states, 7 runs (158 to 166 atoms): 97 to 138 s each on 16 vCPUs (AMD EPYC).", "r²SCAN+rVV10 relaxation of a molecule in our DFT code, with the learned potential PET-MAD choosing the steps (8 atoms): 19 s on 8 vCPUs (AMD EPYC).", "r²SCAN+rVV10 single point of a molecule in our DFT code, with a search for lower electronic states (8 atoms): 18 s on 8 vCPUs (AMD EPYC).", "r²SCAN+rVV10 search for saddles and their ends in our DFT code, with the learned potential PET-MAD choosing the steps (166 atoms): 880 s on 16 vCPUs (AMD EPYC).", "rev-vdW-DF2 single point of a molecule in our DFT code, with a search for lower electronic states (8 atoms): 14 s on 8 vCPUs (AMD EPYC).", "RPBE single point of a molecule in our DFT code, with a search for lower electronic states (8 atoms): 9 s on 8 vCPUs (AMD EPYC).", "HSE06-D3(BJ) single point of a molecule in our DFT code, with a search for lower electronic states (8 atoms): 14 s on 8 vCPUs (AMD EPYC).", "ωB97M-V single point of a molecule in our DFT code, with a search for lower electronic states (8 atoms): 40 s on 8 vCPUs (AMD EPYC).", "rev-vdW-DF2 single point in our DFT code, with a search for lower electronic states (158 atoms): 64 s on 16 vCPUs (AMD EPYC).", "RPBE single point in our DFT code, with a search for lower electronic states (158 atoms): 59 s on 16 vCPUs (AMD EPYC).", "HSE06-D3(BJ) single point in our DFT code, with a search for lower electronic states (158 atoms): 24 s on one H200.", "ωB97M-V single point in our DFT code, with a search for lower electronic states (158 atoms): 78 s on one H200.", "rev-vdW-DF2 single points on 3 structures in our DFT code, with a search for lower electronic states (166 atoms): 236 s on 16 vCPUs (AMD EPYC).", "RPBE single points on 3 structures in our DFT code, with a search for lower electronic states (166 atoms): 186 s on 16 vCPUs (AMD EPYC).", "HSE06-D3(BJ) single points on 3 structures in our DFT code, with a search for lower electronic states (166 atoms): 65 s on one H200.", "ωB97M-V single points on 3 structures in our DFT code, with a search for lower electronic states (166 atoms): 244 s on one H200.", "r²SCAN+rVV10 force constants by finite differences in our DFT code, 4 runs (158 to 166 atoms): 391 to 1,214 s each on 16 vCPUs (AMD EPYC).", "r²SCAN+rVV10 force constants by finite differences in our DFT code (8 atoms): 98 s on 8 vCPUs (AMD EPYC).", "single points of a molecule or a capped cluster in HSE06-D3(BJ), ωB97M-V, r²SCAN+rVV10, in a triple-zeta basis, in our DFT code, 5 runs (8 to 29 atoms): 5 to 54 s each on 8 vCPUs (AMD EPYC, Intel Xeon).", "CCSD(T) of a molecule or a capped cluster in a triple-zeta basis, with MP2 in a quadruple-zeta one, in our DFT code, 4 runs (21 to 29 atoms): 73 to 325 s each on 32 vCPUs (AMD EPYC, Intel Xeon).", "CCSD(T) of a molecule or a capped cluster in a triple-zeta basis, with MP2 in a quadruple-zeta one, in our DFT code (8 atoms): 9 s on 8 vCPUs (AMD EPYC)."]}